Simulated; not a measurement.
{"formula": "CaNi2O4", "space_group": "P2/c", "property": "orbital make-up of the electronic states", "method": {"name": "r²SCAN+U (U = 2.4 eV on Ni), with Löwdin's projections of the states", "program": "our DFT code", "known_error": "In our tests on eleven compounds of Cr to Ni, VASP's U, which acts on other orbitals than our DFT code's, gave the d states 1 to 9 points more of the valence edge, in one made the lowest empty state another band's, and moved the d states' centre up by up to 0.4 eV and the anion's p down by up to 0.6 in the five where those were compared, while another choice of orbitals often changes a share by 10 to 60% of itself."}, "notes": ["Our DFT code projects the states on free atoms' orbitals, made orthogonal by Löwdin's method, and our own script averages over energy, so counts and shares are approximate.", "A shell's centre is the mean energy of the middle 80% of its filled states, over all its element's atoms, and its marks are the means around their 10% and 90% points. Its count includes its share of the bonds, so a formally empty shell has one too.", "What a shell has below the lowest energy that is counted, as in the 2s bands of N, O and F, is left out, so its count can be short.", "Energies are from the valence-band top, and states are counted down to −12 eV. A shell may have gaps between its marks, so its centre is a mean and needn't be a level. Weight in a distant band can pull a mark far out, and the centre too.", "The U lowers the filled states of the shell that it acts on and raises the empty ones, so these figures depend on its size.", "The shares of the highest filled and the lowest empty state are means over any states that are degenerate with them. Those within 0.3 eV can differ, since a flatter band nearby can outweigh that state.", "The rest of the states lies in shells that aren't named, such as most elements' outer s, or in no orbital, as between the atoms. Most metals' empty p shells aren't projected on, so their neighbours' counts and shares take in part of that weight.", "The empty d shell of Ca is projected on for the shares, and not for the counts.", "The d shell of Ca is wide enough to take in part of the neighbours' states, so its weight in the filled states can be too high.", "The remaining notes are on the crystal's structure and ground state.", "In our tests on oxides, the gap in r²SCAN with a U missed measured ones by 0.5 eV on average, and was about as often too wide as too narrow.", "r²SCAN+U can choose the wrong magnetic order, or give one to a crystal that really has none.", "With a U, an order of the d orbitals can distort a crystal far more than it really does."], "caution": "The crystal's structure or ground state is in some doubt; see the notes after the results.", "structure": {"cell": {"a": 5.841, "b": 4.939, "c": 11.923, "beta": 114.74}, "sites": [["Ca", "2e", 0, 0.1367, 0.25], ["Ca", "2f", 0.5, 0.5277, 0.25], ["Ni", "2a", 0, 0, 0], ["Ni", "2d", 0.5, 0, 0], ["Ni", "4g", 0.2415, 0.4962, 0.9915], ["O", "4g", 0.1161, 0.3222, 0.0987], ["O", "4g", 0.1967, 0.1741, 0.9033], ["O", "4g", 0.3019, 0.1838, 0.586], ["O", "4g", 0.3861, 0.3276, 0.3969]], "relaxed_in": "r²SCAN+U (U = 2.4 eV on Ni)", "starting_structure": "a calculated one from the Materials Project"}, "values": {"filled_shells": {"Ni 3d": {"electrons_per_atom": 8.1, "centre_eV": -3.57, "lower_mark_eV": -5.8, "upper_mark_eV": -1.4}, "O 2p": {"electrons_per_atom": 5.1, "centre_eV": -3.26, "lower_mark_eV": -5.8, "upper_mark_eV": -1.0}}, "shares_within_0.3_eV_of_the_valence_band_top_percent": {"O 2p": 67, "Ni 3d": 29, "Ca 3d": 2, "the rest": 2}, "shares_within_0.3_eV_of_the_conduction_band_bottom_percent": {"O 2p": 49, "Ni 3d": 43, "Ca 3d": 3, "the rest": 5}, "shares_of_the_highest_filled_state_percent": {"O 2p": 68, "Ni 3d": 29, "Ca 3d": 1, "the rest": 2}, "shares_of_the_lowest_empty_state_percent": {"O 2p": 46, "Ni 3d": 43, "Ca 3d": 2, "the rest": 8}, "other_spins_edge_below_the_valence_band_top_eV": 0.09, "other_spins_edge_above_the_conduction_band_bottom_eV": 0.26, "top_and_bottom_have_opposite_spins": false}, "ground_state": {"method": "r²SCAN+U", "program": "our DFT code", "energy_above_hull_meV_per_atom": 7, "magnetic_order": "ferrimagnetic", "kind_of_order_is_decided_in_this_method": false}, "notes_on_the_results": {"notes": ["The remaining notes are on the crystal's structure and ground state.", "The crystal's relaxation began in space group Pmmn with 28 atoms in the primitive cell, and didn't keep that symmetry.", "The magnetic order is undecided, since the lowest states are too close to rank with confidence.", "The gap depends on the order: in r²SCAN+U and on the same k-points, another state, with a net moment of 1.5 μB per formula unit, has a gap that is 0.25 eV narrower.", "Against the structure on which the magnetic orders were first compared, the lowest one's relaxation strains the crystal by up to 4.4% and shifts atoms by up to 0.27 Å.", "The electrons with a U may settle in several states, and this is the lowest that a search found in this cell."]}, "run_times": {"this_property": ["Our DFT code, r²SCAN+U single point with density of states, 2 runs (28 atoms, 90 k-points, 550-point k-mesh for the density of states, spin-polarised): 2.9 to 3.0 min each on 16 vCPUs (AMD EPYC).", "Of these, the runs added for the analysis of the shells (methods run: r²SCAN+U) used 48 vCPU-minutes.", "Of these, the runs added for the analysis of the band edges (methods run: r²SCAN+U) used 46 vCPU-minutes.", "A calculation may also rest on runs that weren't added for it."]}}